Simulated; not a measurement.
{"material": "an amorphous solid of 71.0% In₂O₃, 29.0% ZnO by moles", "nominal_atomic_percent": {"In": 34.38, "O": 58.59, "Zn": 7.03}, "how_its_cells_were_made": "The learned potential PET-MAD-S 1.6 cooled 6 melts of about 99 atoms (starting temperature 3000 to 3600 K) at 65 to 240 K/ps, with its pressure corrected to DFT's, to 45% of their starting temperature, and then to 300 K in a few ps. VASP, in r²SCAN+rVV10 without spin, then relaxed each glass's atoms and volume at 0 K. Springs kept the hot anions from pairing. So fast a quench leaves more disorder than a real glass has, and the composition may really crystallise or unmix.", "remarks": ["Some of these results are doubtful; see the notes after them."], "cell": "Number 1 of 5. One cell's values scatter about the glass's.", "atoms_in_the_cell": {"In": 34, "O": 58, "Zn": 7}, "structure": {"method": "A learned potential's quench, last relaxed in r²SCAN+rVV10 by our DFT code.", "cubic_cell_side_angstrom": 10.886, "positions_angstrom": {"In": [[6.53, 0.29, 7.23], [8.88, 1.31, 9.4], [8.61, 3.3, 6.49], [10.77, 3.28, 3.65], [4.12, 9.27, 8.74], [2.14, 4.03, 5.93], [5.39, 3.96, 8.22], [2.28, 6.45, 9.47], [6.97, 1.63, 3.42], [1.54, 10.45, 4.07], [4.87, 9.91, 1.21], [3.8, 2.09, 2.71], [10.85, 6.2, 7.1], [8.3, 5.63, 9.37], [7.61, 7.82, 1.52], [6.24, 4.69, 1.7], [0.1, 5.62, 1.25], [3.03, 5.25, 2.48], [5.58, 4.72, 4.97], [9.6, 9.08, 6.98], [7.68, 9.23, 9.57], [2.91, 1.17, 8.77], [0.28, 9.3, 9.72], [0.76, 1.55, 0.91], [7.25, 9.48, 4.45], [3.14, 3.51, 10.71], [8.32, 6.28, 4.43], [5.22, 6.69, 10.44], [4.95, 7.56, 3.42], [0.39, 7.32, 4.13], [10.77, 3.77, 9.09], [9.83, 10.25, 1.85], [1.92, 8.49, 1.32], [4.27, 1.56, 5.73]], "O": [[0.14, 3.33, 5.69], [2.01, 8.64, 5.15], [3.15, 0.78, 4.18], [2.76, 1.77, 1.01], [9.58, 1.11, 0.5], [6.19, 8.56, 0.03], [8.24, 10.35, 6.15], [6.77, 2.49, 7.32], [1.96, 10.2, 8.56], [3.96, 6.08, 4.45], [9.96, 2.12, 7.82], [7.01, 0.43, 9.43], [9.43, 4.85, 7.71], [0.23, 1.06, 3.08], [1.37, 2.41, 9.78], [0.35, 8.11, 7.89], [7.5, 3.15, 2.09], [6.36, 5.84, 8.53], [9.53, 10.22, 8.82], [4.53, 2.48, 9.47], [8.37, 10.87, 3.25], [8.55, 3.36, 9.92], [4.2, 10.73, 10.26], [3.21, 7.64, 7.66], [8.62, 8.03, 3.3], [2.01, 5.1, 0.48], [10.74, 3.46, 1.56], [7.45, 4.96, 5.81], [6.18, 9.02, 2.67], [6.11, 9.11, 8.03], [4.4, 0.32, 7.42], [2.36, 2.06, 6.85], [8.41, 7.63, 8.32], [1.39, 5.01, 8.17], [3.52, 7.96, 10.36], [10.08, 5.49, 3.35], [3.47, 9.09, 2.52], [10.15, 5.44, 10.29], [4.26, 3.96, 6.44], [0.86, 10.28, 0.59], [9.77, 7.37, 5.66], [6.06, 0.38, 5.05], [6.42, 7.72, 5.31], [4.06, 5.13, 9.57], [4.65, 6.43, 1.63], [6.55, 5.84, 3.37], [8.75, 2.37, 4.6], [5.56, 0.99, 1.7], [1.53, 6.71, 2.48], [0.85, 7.54, 10.7], [1.39, 5.98, 5.57], [0.13, 10.69, 5.79], [8.98, 8.95, 0.41], [4.39, 3.8, 1.57], [0.38, 9.09, 2.93], [5.27, 2.81, 4.15], [2.25, 3.67, 3.7], [7.22, 6.02, 0.38]], "Zn": [[3.05, 7.05, 5.87], [6.7, 7.37, 7.21], [1.78, 9.16, 6.96], [8.93, 3.0, 0.91], [0.5, 1.54, 6.62], [5.6, 1.24, 10.56], [9.54, 0.59, 4.75]]}}, "density": {"method": "The volume that VASP's r²SCAN+rVV10 gave after the learned potential's quench.", "known_error": "It was 4% from the measured density (root mean square) in 45 oxide glasses and dense films.", "g_per_cm3": 6.81}, "thermal_conductivity": {"method": "Calculated by the harmonic theory of Allen and Feldman, in r²SCAN+rVV10 without spin, by our plane-wave PAW DFT code. That relaxed the cell's atoms again at its volume, to 0.003 eV/Å, and found its force constants by perturbation theory, at 500 eV and Γ. They were interpolated to 4×4×4 wavevectors, with the long-ranged forces of the Born charges. A mode's diffusivity sums its couplings to the others by the heat flux, and we gave that sum's delta function a Gaussian's standard deviation of 0.99 meV, which is four spacings of the lower half of the modes. The modes have Bose–Einstein statistics, and the structure is frozen at every temperature. Anharmonicity, the long free paths of sound waves, any electrons' heat and a film's interfaces are left out.", "known_error": "It usually reads low, and it failed its check on films. For about 55 bulk oxide glasses at room temperature, it gave a median 0.8 of the measured value, and 0.65 to 1.1 for eight in ten. About a quarter of those were measured as diffusivities, which we multiplied by our own heat capacities. For 19 oxide and nitride films the median was 0.8 too, but that range was 0.5 to 1.6, and it predicted the changes between one laboratory's films no better than assuming none. In–Zn and In–Ga–Zn oxides read 0.45 to 0.75, and no oxide of Hf or Zr could be checked. Other temperatures are nearly unchecked, and the cold values can be much lower still, as Si₃N₄'s was at 100 K.", "at_300_k_w_per_m_k": 0.819, "along_x_y_and_z_at_300_k_w_per_m_k": [0.771, 0.844, 0.843], "by_temperature_w_per_m_k": {"100 K": 0.455, "150 K": 0.601, "200 K": 0.703, "250 K": 0.772, "300 K": 0.819, "400 K": 0.875, "500 K": 0.905, "600 K": 0.922}}, "dielectric_response": {"method": "Perturbation theory in r²SCAN+rVV10 by our DFT code, on a shifted 2×2×2 mesh, with the ions' part from the harmonic modes at Γ. One soft mode can dominate that part in a cell.", "known_error": "These weren't themselves checked against measurements. In 356 oxide cells both constants were a median 2% above those of a method in VASP, whose static constant erred by about 25% against measured oxides. That one was 1.6 to 1.8 times too high for five of nine films with much La or Zr, and only 0.4 to 0.6 of the four highest measured constants, those of Nb₂O₅, SrTa₂O₆, LaLuO₃ and a bismuth borate.", "electronic_dielectric_constant": 4.6, "static_dielectric_constant": 16.5, "mean_born_charges_e": {"In": 3.27, "O": -2.17, "Zn": 2.1}}, "notes_on_the_results": {"remarks": ["2 of the 6 melts showed Bragg peaks at first, and ended amorphous only when cooled again, faster.", "1 of the 6 melts ended with crystallites or stacked layers, and is left out."]}, "run_times": ["r²SCAN+rVV10 relaxation, perturbation theory with a field and Allen–Feldman sums in our DFT code (99 atoms): 736 s on 16 vCPUs (AMD EPYC)."]}